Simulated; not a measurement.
{"formula": "BaCu2Te2", "space_group": "Pnma", "property": "surface energy and band edges", "of": {"face": "(0 0 1)", "termination": "Ba, with Te at 0.09 Å beneath it as cut"}, "method": {"name": "r²SCAN+rVV10 on a slab, with HSE06 for the band edges that are marked so", "program": "dft", "known_error": "In our tests on ten faces, ionisation energies were on average 0.4 eV off in HSE06 and 0.8 in r²SCAN, and up to 1.1 and 1.7 too low (MgO), and seven faces' affinities 0.3 and 0.4 eV off on average, and up to 0.9 and 1.2; the surface energy is untested."}, "notes": ["The cut breaks 13.5 Ba–Te (3.39 to 3.57 Å) and 4.5 Cu–Te (2.61 Å) bonds per nm², for the two new faces together.", "The slab is bare and stoichiometric. A learned potential (PET-OMat) chose its cut and starting positions, from which r²SCAN+rVV10 relaxed it, with its middle held. A reconstruction may have been missed.", "The remaining notes are on the crystal's structure and ground state.", "r²SCAN+rVV10 puts Cu's and Ag's filled d levels too high, so such a compound's gap is typically 0.6 to 1.1 eV too narrow, and can close.", "With spin–orbit coupling a gap in r²SCAN+rVV10 is usually too narrow, so it needn't be nearer the real one than the gap without."], "caution": "Some of these results are doubtful; see the notes after them.", "values": {"surface_energy_J_per_m2": 0.72, "ionisation_energy_eV": 3.02, "electron_affinity_eV": 2.28, "ionisation_energy_hse06_eV": 3.36, "electron_affinity_hse06_eV": 2.14, "gap_at_face_eV": 0.74, "tensile_surface_stress_averaged_over_directions_N_per_m": 0.0, "outer_atoms_move_out_from_slab_middle_A": {"Ba": -0.23}}, "structure": {"cell": {"a": 10.025, "b": 4.42, "c": 11.434}, "sites": [["Ba", "4c", 0.242, 0.25, 0.1772], ["Cu", "4c", 0.0542, 0.25, 0.887], ["Cu", "4c", 0.0749, 0.25, 0.4558], ["Te", "4c", 0.3401, 0.25, 0.4613], ["Te", "4c", 0.4765, 0.25, 0.8307]], "relaxed_in": "r²SCAN+rVV10", "starting_structure": "a calculated one from the Materials Project", "slab": {"atoms": 40, "thickness_A": 22.9, "surface_cell": {"a": 4.42, "b": 10.02, "gamma": 90.0}}}, "ground_state": {"method": "r²SCAN+rVV10", "program": "dft", "energy_above_hull_meV_per_atom": 16, "magnetic_order": "none"}, "notes_on_the_results": {"notes": ["Those differ slightly, which adds to the error of any difference between the runs, and can by itself fail a check.", "The values leave out spin–orbit coupling, which takes the crystal's gap from 0.74 to 0.63 eV, and can move both band edges.", "Another cut of this face gives 0.64 J/m².", "The remaining notes are on the crystal's structure and ground state.", "Learned potentials relaxed some other structures of this formula and put them higher, and DFT didn't calculate them, so one may still be lower.", "The ground state's band edges weren't searched for again with spin–orbit coupling, so its gap with that may be too wide."]}, "run_times": {"this_property": ["The learned potential PET-OMat, first guess at the structure, which DFT may not use (20 atoms): 14 s on 4 vCPUs (AMD EPYC).", "The learned potential PET-OMat, screening and relaxations of candidate slabs, 3 runs (at most 128 atoms): from 37 s (1 face) to 9.8 min (13 faces) on 16 vCPUs (AMD EPYC), summing to 12 min.", "r²SCAN+rVV10 single point, 12 runs: from 11 s (20 atoms, 63 k-points) to 8.0 min (120 atoms, 25 k-points, cell with vacuum) on 16 vCPUs (AMD EPYC), summing to 20 min.", "r²SCAN+rVV10 single point, 5 runs (20 atoms): from 19 s (99 k-points) to 90 s (500 k-points) on 4 vCPUs (AMD EPYC), summing to 3.4 min.", "r²SCAN+rVV10 relaxation in a fixed cell, 8 runs (cell with vacuum): from 20 s (20 atoms, 15 k-points, 5 steps) to 3.1 min (120 atoms, 4 k-points, 5 steps) on 16 vCPUs (AMD EPYC), summing to 10 min.", "r²SCAN+rVV10 single point with band energies, 5 runs: from 11 s (20 atoms, 63 k-points, bands at 1 k-point) to 6.9 min (120 atoms, 9 k-points, bands at 12 k-points, cell with vacuum) on 16 vCPUs (AMD EPYC), summing to 12 min.", "r²SCAN+rVV10 single point with band energies (20 atoms, 32 k-points, bands at 1 k-point): 30 s on 4 vCPUs (AMD EPYC).", "HSE06 single point with band energies (20 atoms, 32 k-points, bands at 1 k-point): 32 s on 32 vCPUs (AMD EPYC).", "HSE06 single point (20 atoms, 32 k-points): 93 s on 32 vCPUs (AMD EPYC).", "HSE06 single point, 3 runs (8 k-points, cell with vacuum): from 58 s (20 atoms) to 3.6 min (40 atoms) on 16 vCPUs (AMD EPYC), summing to 5.6 min.", "Together these used 17 vCPU-hours.", "These runs were for 5 cuts of its faces together."]}}